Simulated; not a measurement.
{"step": "Al(C2H5)2* → Al(C2H5)* + C2H5*", "face": "Ni₂Al₃(10-11)", "about": "Part of a network of reactions for the thermal atomic layer deposition of Ni2Al3 on itself. The slab was cut from the crystal at rev-vdW-DF2's lattice (a = 4.023, c = 4.895 Å), and is 8.5 Å thick, with its lowest 56% of atoms held and Al outermost. In rev-vdW-DF2 it had the lowest surface energy of 27 endings of 9 low-index faces that aren't polar, each in its smallest cell, at chemical potentials midway between those of the film's equilibria with its two neighbouring solids. In rev-vdW-DF2's tests of this slab with Cl, CO and an adatom, a finer k-mesh than the energies' moved an energy of adsorption by up to 0.01 eV (0.9%), a wider cell (where the site was the same) by 0.01 eV (0.9%), and more held layers by 0.04 eV (2.9%), where the percentages are of those energies' mean size.", "method": "Plane-wave PAW DFT in our DFT code. rev-vdW-DF2 made the structures and vibrations, from starts that learned potentials proposed, and r²SCAN+rVV10, optB88-vdW and RPBE are single points on those structures. optB88-vdW is close kin to rev-vdW-DF2, so their agreement shows little, and RPBE has no dispersion, so it binds large fragments too weakly. A star marks what is adsorbed. Each fragment is alone in its cell on a clean face, where a film that grows is crowded and rough. Energies are electronic, with no zero-point energy unless they say so. The slab is Al60Ni30, with its lowest 50 atoms held, in a cell of 1.21 nm² by 27.5 Å, with a dipole correction. Its k-mesh is 2×2 shifted for structures and 3×3 for energies, which are extrapolated from a Gaussian smearing of 0.2 eV. Each energy had a search for lower electronic states. rev-vdW-DF2's also tested for a magnet, and the other methods have spin only where it found one. Wavenumbers are with the slab held still, so by the reduced mass the stretch of a bond to one of its atoms is too low, by up to about half where that atom is much the lighter. Reactants and products are each at their lowest found, and apart, from runs that aren't among those timed here. Atoms count as bonded within 1.22 times the sum of their covalent radii plus 0.1 Å, and hollows of different stacking aren't told apart.", "search": "The learned potential PET-MAD began 18 scans and 40 guesses with the bonds half made, and refined the lowest, which it also tried at 24 other places. Another learned potential climbed from 32 copies of the lowest tops. DFT tried 2 of the lowest paths, and a lower one may exist. Moves between sites and conformers are taken to be faster than the step. One calculator jumped between all these structures, which is the likely cause of any warning on its trajectory's energy.", "known_errors": ["Against 15 barriers of small molecules on Ru, Rh, Ir and NiAl, derived from measurements (three are those of functionals that match molecular beams, one of them RPBE), the mean absolute error was 0.41 eV (46% of the mean size) in rev-vdW-DF2, 0.50 (55%) in r²SCAN+rVV10, 0.35 (39%) in optB88-vdW and 0.16 (18%) in RPBE. On average rev-vdW-DF2 put the 7 from the gas 0.56 eV (77%) too low, the 5 splittings on the surface 0.29 eV (31%) too low and the 3 recombinations 0.28 eV (22%) too high. In rev-vdW-DF2, 29 differences between them of over 0.2 eV (0.87 on average) were 58% off, and 86% had the right sign. So rev-vdW-DF2 missed our pass mark (0.2 eV and 25%, with differences under 50% off and 85% right in sign). RPBE met it. Trends between faces are barely tested. No measured case had a halogen, a precursor or a large ligand, or was on Mo or a silicide.", "In all 26 whole reactions that were checked against tabulated enthalpies (of metal halides, carbonyls and RuO₄), all four methods put the way from the gaseous precursor to the film too far uphill, by a mean 1.6 to 1.9 eV a molecule (47% to 57% of the mean size). Their spread doesn't show this error, and how it's shared among the steps is unknown.", "A random 162 steps were searched again on PET-MAD alone, about three times as hard and from another seed. In rev-vdW-DF2 its top was over 0.1 eV lower (about 14% of a typical barrier) in 24, and that much higher in 11. Only 10 of the lower ones were converged saddles that lead to the products, and those were at most 0.5 eV lower.", "As a test of the program alone, VASP made r²SCAN+rVV10 single points on the same structures for 1099 steps of smaller fragments without spin. Its barriers differed from our DFT code's by a mean 0.004 eV (0.6% of their mean size), and by at most 0.03."], "outcome": "The top is a saddle that was converged on DFT's forces, with a negative curvature along its mode. DFT relaxations from its two sides gave the structures before and after it. Those could stop at 0.05 eV/Å, so either may be a shelf and no true minimum.", "top_above_the_reactants_eV": {"rev-vdW-DF2": 0.02, "r²SCAN+rVV10": 0.07, "optB88-vdW": 0.0, "RPBE": 0.0, "range": "0.07 eV, of values near zero (0.07 eV without RPBE)"}, "reaction_energy_eV": {"rev-vdW-DF2": -0.64, "r²SCAN+rVV10": -0.6, "optB88-vdW": -0.69, "RPBE": -0.8, "range": "0.20 eV, 29% of their mean size (0.09 eV without RPBE)", "signs": "agree"}, "rates": {"about": "By transition-state theory, at kT/h over the highest in free energy of the top and the two sides, with no tunnelling, diffusion or count of equivalent paths. Where two fragments meet, a constant is per site, and is to be multiplied by both coverages. The adsorbate's atoms vibrate harmonically on a rigid slab, with imaginary modes and those under 50 cm⁻¹ raised to that, which understates the entropy of what is loosely bound.", "°C": [200, 300, 400], "forward": {"rev-vdW-DF2_zero_point_change_to_the_top_eV": -0.01, "rev-vdW-DF2_prefactor_over_the_top_at_300_°C_per_s": "1.8e+12", "log10_rate_constant_per_s": {"rev-vdW-DF2": [12.1, 12.2, 12.2], "r²SCAN+rVV10": [11.6, 11.7, 11.8], "optB88-vdW": [12.3, 12.3, 12.3], "RPBE": [12.4, 12.4, 12.4], "range": [0.8, 0.7, 0.6], "range_without_RPBE": [0.7, 0.6, 0.5]}}, "backward": {"rev-vdW-DF2_zero_point_change_to_the_top_eV": -0.02, "rev-vdW-DF2_prefactor_over_the_top_at_300_°C_per_s": "1.0e+12", "log10_rate_constant_per_s": {"rev-vdW-DF2": [5.2, 6.4, 7.2], "r²SCAN+rVV10": [5.0, 6.3, 7.1], "optB88-vdW": [4.8, 6.0, 6.9], "RPBE": [3.7, 5.1, 6.2], "range": [1.5, 1.3, 1.0], "range_without_RPBE": [0.4, 0.4, 0.3]}}}, "in_rev-vdW-DF2": {"apart": {"Al(C2H5)2*": "Al to 4 Al; C to 1 Al", "Al(C2H5)*": "Al to 4 Al", "C2H5*": "C to 1 Al"}, "along_the_path": {"before": {"eV_against_the_top_on_the_structures_mesh": -0.03, "parting_Al1–C9_Å": 2.16, "bonded": "Al to 4 Al; C to 1 Al"}, "top": {"eV_against_the_top_on_the_structures_mesh": 0.0, "parting_Al1–C9_Å": 2.49, "bonded": "Al to 4 Al; C to 1 Al"}, "after": {"eV_against_the_top_on_the_structures_mesh": -0.07, "parting_Al1–C9_Å": 3.12, "bonded": "Al to 4 Al; C to 1 Al"}}, "at_the_top": {"bonds_to_the_slab_Å": {"Al1–Al(s)": [2.65, 2.67, 2.68, 2.69], "C9–Al(s)": [2.12]}, "own_bonds_Å": {"Al1–C2": 1.99, "C2–C5": 1.53, "Al1–C9": 2.49, "C9–C12": 1.53}, "bader_charge_e": -0.53, "bader_charges_e": {"Al1": 0.98, "C2": -0.64, "C5": 0.03, "C9": -0.74, "C12": 0.02}, "work_function_eV": {"clean": 3.87, "with_it": 3.84}, "largest_move_of_a_slab_atom_Å": 0.43, "wavenumbers_cm-1": "20 37 78 79 100 124 138 157 169 212 216 241 282 374 505 584 594 861 896 927 935 982 982 1145 1154 1180 1213 1354 1358 1381 1397 1418 1434 1439 1448 2848 2877 2897 2912 2915 2942 2953 2969 2971 2976", "structure_Å": "Al1 0.00 0.00 1.92; C2 -0.41 -0.37 3.83; H3 -0.68 0.59 4.33; H4 0.51 -0.73 4.33; C5 -1.55 -1.39 4.00; H6 -2.48 -1.03 3.53; H7 -1.30 -2.35 3.52; H8 -1.77 -1.59 5.06; C9 1.31 2.08 2.35; H10 2.33 2.48 2.24; H11 1.49 1.24 3.05; C12 0.40 3.11 3.01; H13 0.65 3.27 4.08; H14 -0.67 2.83 2.96; H15 0.49 4.10 2.52; Al(s) 1.71 -0.96 0.07; Al(s) -1.60 1.03 0.05; Al(s) 1.09 1.80 0.26; Al(s) -0.94 -1.65 0.07"}}, "doubts": ["Some of these results are doubtful; see the notes after them."], "notes_on_the_results": {"doubts": ["On a rigid slab the saddle has no imaginary mode, so its lowest one is left out of the rates."]}, "run_times": ["a search for a fragment's poses with the learned potential PET-MAD (105 atoms): 1,145 s on 16 vCPUs (AMD EPYC).", "a search for a step's saddles with the learned potential PET-MAD (105 atoms): 1,002 s on 16 vCPUs (Intel Xeon).", "rev-vdW-DF2 search for a saddle and its ends in our DFT code, with the learned potential PET-MAD choosing the steps (105 atoms): 565 s on 16 vCPUs (AMD EPYC).", "rev-vdW-DF2 relaxation of a slab in our DFT code (90 atoms): 31 s on 16 vCPUs (AMD EPYC).", "rev-vdW-DF2 single point on a slab in our DFT code, with a search for lower electronic states, 3 runs (90 to 105 atoms): 22 to 587 s each on 16 vCPUs (AMD EPYC, Intel Xeon).", "r²SCAN+rVV10 single point on a slab in our DFT code, with a search for lower electronic states, 2 runs (90 to 105 atoms): 193 to 209 s each on 16 vCPUs (AMD EPYC, Intel Xeon).", "optB88-vdW single point on a slab in our DFT code, with a search for lower electronic states, 2 runs (90 to 105 atoms): 123 to 163 s each on 16 vCPUs (Intel Xeon).", "RPBE single point on a slab in our DFT code, with a search for lower electronic states, 2 runs (90 to 105 atoms): 72 to 205 s each on 16 vCPUs (Intel Xeon).", "searches for saddles and their ends with a learned potential, and not DFT (105 atoms): 34 s on one shared H100.", "rev-vdW-DF2 force constants of an adsorbate by finite differences in our DFT code, 3 runs (105 atoms): 441 to 1,956 s each on 16 vCPUs (AMD EPYC, Intel Xeon)."]}